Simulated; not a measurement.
{"formula": "MnGa2S4", "space_group": "I-4", "property": "shifts of the vibrations at Γ with pressure", "method": {"name": "harmonic modes at Γ, from force constants by displacements in r²SCAN, in cells with 2% less and more volume, with the shape and atoms relaxed, in the same magnetic order", "program": "The DFT code, with our own scripts for the modes and their slopes", "known_error": "We haven't tested a magnet's slopes against measurement, but in 14 insulators without moments, half of 62 measured slopes, all under 10 cm⁻¹ per GPa, were met within 0.4."}, "notes": ["A Grüneisen parameter is −d ln ν/d ln V, and a slope is that times the frequency over the bulk modulus, both at zero pressure and 0 K.", "In our tests, two codes' Grüneisen parameters differed by up to 0.15 for lines above 170 cm⁻¹, and mostly by up to 0.4 for those from 90 to 150, and none under 90 was compared. For a line near 90 cm⁻¹ that pressure softens fast, they were −5.9 and −4.4.", "Polar modes are taken at their transverse frequencies.", "The magnetic order lowers the symmetry, and so splits some lines. Their means are given.", "The remaining notes are on the crystal's structure and ground state.", "r²SCAN can choose the wrong magnetic order, or give one to a crystal that really has none."], "caution": "The crystal's structure or ground state is in some doubt; see the notes after the results.", "values": {"highest_mode_slope_cm-1_per_GPa": 8.7, "highest_mode_gruneisen_parameter": 1.09, "least_gruneisen_parameter_of_modes_from_50_cm-1": 0.0, "modes": [{"frequency_cm-1": 106, "symmetry": "E", "allowed_in": "Raman and infrared", "gruneisen_parameter": 0.0, "slope_cm-1_per_GPa": -0.1, "kinetic_energy_and_motion": "S 43%, Mn 33%, Ga 25%"}, {"frequency_cm-1": 113, "symmetry": "B", "allowed_in": "Raman and infrared", "gruneisen_parameter": 0.4, "slope_cm-1_per_GPa": 1.0, "kinetic_energy_and_motion": "Mn 52%, Ga 33%, S 15%"}, {"frequency_cm-1": 137, "symmetry": "E", "allowed_in": "Raman and infrared", "gruneisen_parameter": 0.1, "slope_cm-1_per_GPa": 0.3, "kinetic_energy_and_motion": "Ga 62%, S 27%"}, {"frequency_cm-1": 162, "symmetry": "B", "allowed_in": "Raman and infrared", "gruneisen_parameter": 0.1, "slope_cm-1_per_GPa": 0.3, "kinetic_energy_and_motion": "Ga 58%, S 42%"}, {"frequency_cm-1": 214, "symmetry": "A", "allowed_in": "Raman", "gruneisen_parameter": 1.33, "slope_cm-1_per_GPa": 6.4, "kinetic_energy_and_motion": "S 100%"}, {"frequency_cm-1": 263, "symmetry": "E", "allowed_in": "Raman and infrared", "gruneisen_parameter": 1.36, "slope_cm-1_per_GPa": 8.1, "kinetic_energy_and_motion": "S 46%, Mn 36%, Ga 18%; stretches Mn–S"}, {"frequency_cm-1": 271, "symmetry": "B", "allowed_in": "Raman and infrared", "gruneisen_parameter": 1.16, "slope_cm-1_per_GPa": 7.1, "kinetic_energy_and_motion": "S 39%, Ga 35%, Mn 26%; stretches Mn–S"}, {"frequency_cm-1": 302, "symmetry": "A", "allowed_in": "Raman", "gruneisen_parameter": 0.8, "slope_cm-1_per_GPa": 5.4, "kinetic_energy_and_motion": "S 100%"}, {"frequency_cm-1": 323, "symmetry": "E", "allowed_in": "Raman and infrared", "gruneisen_parameter": 0.81, "slope_cm-1_per_GPa": 5.9, "kinetic_energy_and_motion": "S 64%, Ga 33%; stretches Ga–S"}, {"frequency_cm-1": 333, "symmetry": "B", "allowed_in": "Raman and infrared", "gruneisen_parameter": 0.44, "slope_cm-1_per_GPa": 3.3, "kinetic_energy_and_motion": "S 82%, Ga 16%; stretches Ga–S"}, {"frequency_cm-1": 353, "symmetry": "A", "allowed_in": "Raman", "gruneisen_parameter": 0.52, "slope_cm-1_per_GPa": 4.2, "kinetic_energy_and_motion": "S 100%; stretches Ga–S"}, {"frequency_cm-1": 353, "symmetry": "E", "allowed_in": "Raman and infrared", "gruneisen_parameter": 0.66, "slope_cm-1_per_GPa": 5.3, "kinetic_energy_and_motion": "S 81%, Ga 19%; stretches Ga–S"}, {"frequency_cm-1": 356, "symmetry": "B", "allowed_in": "Raman and infrared", "gruneisen_parameter": 1.09, "slope_cm-1_per_GPa": 8.7, "kinetic_energy_and_motion": "S 83%; stretches Ga–S"}], "bulk_modulus_GPa": 44, "percent_change_of_axes_for_1_percent_of_volume": {"a": 0.38, "c": 0.23}}, "structure": {"cell": {"a": 5.457, "c": 10.281}, "sites": [["Mn", "2a", 0, 0, 0], ["Ga", "2b", 0, 0, 0.5], ["Ga", "2c", 0, 0.5, 0.25], ["S", "8g", 0.2394, 0.24, 0.369]], "relaxed_in": "r²SCAN", "starting_structure": "a calculated one from the Materials Project"}, "ground_state": {"method": "r²SCAN", "program": "dft", "energy_above_hull_meV_per_atom": 0, "magnetic_order": "antiferromagnetic"}, "notes_on_the_results": {"notes": ["A separate calculation of its harmonic spectrum, by frozen waves, found no imaginary mode at its own wavevectors.", "The remaining notes are on the crystal's structure and ground state.", "Without a U, the gap in r²SCAN of a compound with moments on an open d shell can be several times too narrow."]}, "run_times": {"this_property": ["r²SCAN relaxation in a fixed cell, 9 runs (14 atoms, 140 k-points, spin-polarised): from 28 s (1 step) to 54 s (4 steps) on 16 vCPUs (AMD EPYC), summing to 6.2 min.", "r²SCAN finite-difference Γ-point phonons with their ground state, 3 runs (14 atoms, 60 k-points, spin-polarised): 4.4 to 11 min each on 16 vCPUs (AMD EPYC), summing to 22 min.", "Together these used 7.4 vCPU-hours."]}}